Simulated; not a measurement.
{"formula": "CuI", "space_group": "P3m1", "property": "spin–orbit splittings at the band edges", "method": {"name": "r²SCAN with spin–orbit coupling", "program": "dft", "known_error": "In our tests on 11 semiconductors with no atom heavier than tellurium, r²SCAN's split-off energies were typically 5% under the measured ones (in Carrier and Wei, arXiv:cond-mat/0403409), while its gaps are usually too narrow, and its spin splittings have had only one test against measurement (Sakano et al., arXiv:1205.3005)."}, "notes": ["The bands, and so the gap, were made self-consistent with spin–orbit coupling, with no atom moved.", "The remaining notes are on the crystal's structure and ground state.", "r²SCAN binds monovalent Cu in halides too weakly against divalent Cu and the metal, by 0.3 to 0.5 eV for each Cu atom in our tests against measurement. So it makes the real CuCl, CuBr and CuI unstable, and halides with less Cu too stable.", "r²SCAN+rVV10 puts Cu's and Ag's filled d levels too high, so such a compound's gap is typically 1 to 2 eV too narrow, and can close.", "With spin–orbit coupling a gap in r²SCAN+rVV10 is usually too narrow, so it needn't be nearer the real one than the gap without."], "structure": {"cell": {"a": 4.098, "c": 21.589}, "sites": [["Cu", "1a", 0, 0, 0], ["Cu", "1a", 0, 0, 0.3338], ["Cu", "1a", 0, 0, 0.6669], ["Cu", "1b", "1/3", "2/3", 0.2718], ["Cu", "1b", "1/3", "2/3", 0.9379], ["Cu", "1c", "2/3", "1/3", 0.6048], ["I", "1a", 0, 0, 0.2146], ["I", "1a", 0, 0, 0.5477], ["I", "1a", 0, 0, 0.8808], ["I", "1b", "1/3", "2/3", 0.0573], ["I", "1b", "1/3", "2/3", 0.3911], ["I", "1c", "2/3", "1/3", 0.7242]], "relaxed_in": "r²SCAN+rVV10", "starting_structure": "a calculated one from the Materials Project"}, "values": {"r²SCAN_gap_without_the_coupling_eV": 2.15, "r²SCAN_gap_with_the_coupling_eV": 1.92, "valence_top_at": "Γ", "conduction_bottom_at": "Γ", "valence_spin_splitting_meV": 0, "valence_spin_splitting_coefficient_α_eV_Å": "under 0.05", "conduction_spin_splitting_meV": 0, "conduction_spin_splitting_coefficient_α_eV_Å": "under 0.05"}, "measured": ["Measured on CuI (sphalerite, F-43m): band gap 2.95 eV (298 K, direct).", "Measured on CuI (F-43m): band gap 3.1 eV (approximate value).", "Measured on CuI (sphalerite, F-43m): band gap 3.06 eV (298 K)."], "ground_state": {"method": "r²SCAN+rVV10", "program": "dft", "energy_above_hull_meV_per_atom": 13, "magnetic_order": "none"}, "notes_on_the_results": {"notes": ["Without the coupling, neither edge is a threefold level that lies clear of the other bands, so no split-off energy is given.", "Spins at the valence edge: the band's two branches lie within 1 meV of each other. Near Γ they have no splitting that is linear in k, or one with a coefficient under 0.05 eV Å.", "Spins at the conduction edge: the band's two branches lie within 1 meV of each other. Near Γ they have no splitting that is linear in k, or one with a coefficient under 0.05 eV Å. The fit gives about 0.013, which is too small to be resolved here."]}, "run_times": {"this_property": ["r²SCAN single point, 2 runs (12 atoms): 9 s (36 k-points) and 22 s (162 k-points) on 4 vCPUs (AMD EPYC).", "r²SCAN single point with band energies, 2 runs (12 atoms, 36 k-points): 11 s (bands at 4 k-points) and 23 s (bands at 32 k-points) on 4 vCPUs (AMD EPYC).", "r²SCAN+SOC single point with band energies (12 atoms, 36 k-points, with a search for the band edges over many further k-points): 72 s on 16 vCPUs (AMD EPYC).", "Together these used 24 vCPU-minutes."]}}